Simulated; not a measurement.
{"series": "added HBr, on a rearranged form of bare β-Si₃N₄(0001)", "what_changes": "the coverage", "about": "These values are gathered from the members' own records, and the series may have further members that aren't given here. A pair of members is compared in the methods that have both. The methods disagree on it if two put it in opposite orders, each by more than any stated margin, and it's otherwise too close to tell if one is within that margin. Signs are counted likewise. A percentage is null where the mean size is within the margin. Agreement between methods doesn't show that they're right.", "quantities": [{"quantity": "the mean energy of HBr(g) → HBr(surface, split or whole), in eV", "methods_and_checks": ["r²SCAN+rVV10, on the lowest structures that a search on learned potentials and DFT's relaxations found. A mean or a change counts from the starting surface. RPBE, rev-vdW-DF2 and HSE06 are single points on the r²SCAN+rVV10 structures and lattice, and of those only rev-vdW-DF2 has dispersion. The cell keeps the untreated lattice, so a modified layer can be strained. Energies have no zero-point, thermal or spin–orbit terms, and none is a barrier. These values haven't been checked against measurements. The starting surface is a rearranged form, which a search with nothing added found below the surface as it was first made."], "members": [{"member": "0.7 per nm², or 1/3 for each (1×1) cell of the unreconstructed face", "note": "The added atoms lie on the surface, and break none of its back bonds. Still whole: 0 of the 1 HBr.", "r²SCAN+rVV10": -3.68, "RPBE": -2.94, "rev-vdW-DF2": -3.41, "HSE06": -3.47}, {"member": "1.3 per nm², or 2/3 for each (1×1) cell of the unreconstructed face", "note": "The added atoms lie on the surface, and break none of its back bonds. Still whole: 0 of the 2 HBr.", "r²SCAN+rVV10": -3.69, "RPBE": -2.95, "rev-vdW-DF2": -3.43, "HSE06": -3.48}, {"member": "2.7 per nm², or 4/3 for each (1×1) cell of the unreconstructed face", "note": "Back bonds broken in the cell: 2. Added atoms that lie beneath a neighbour, other than H on N, O or a halogen: 0. Atoms other than H, N, O, S and halogens that lie over 1.2 Å from the starting places that they best match: 1 Si (up to 1.5 Å). Still whole: 0 of the 4 HBr. New bonds among the surface's own atoms: 1 Si–N.", "r²SCAN+rVV10": -3.49, "RPBE": -2.73, "rev-vdW-DF2": -3.19, "HSE06": -3.28}, {"member": "4.7 per nm², or 7/3 for each (1×1) cell of the unreconstructed face", "note": "Back bonds broken in the cell: 9. Added atoms that lie beneath a neighbour, other than H on N, O or a halogen: 0. Atoms other than H, N, O, S and halogens that lie over 1.2 Å from the starting places that they best match: 3 Si (up to 2.2 Å). Still whole: 0 of the 7 HBr. New bonds among the surface's own atoms: 3 Si–N. These changes count from the rearranged start. Of the back bonds of the surface as it was first made it breaks fewer (none), so some may only undo that rearrangement.", "r²SCAN+rVV10": -3.42, "RPBE": -2.5, "rev-vdW-DF2": -3.11, "HSE06": -3.1}, {"member": "6.0 per nm², or 3 for each (1×1) cell of the unreconstructed face", "note": "Back bonds broken in the cell: 9. Added atoms that lie beneath a neighbour, other than H on N, O or a halogen: 0. Atoms other than H, N, O, S and halogens that lie over 1.2 Å from the starting places that they best match: 3 Si (up to 2.2 Å). Still whole: 0 of the 9 HBr. New bonds among the surface's own atoms: 3 Si–N. These changes count from the rearranged start. Of the back bonds of the surface as it was first made it breaks fewer (none), so some may only undo that rearrangement.", "r²SCAN+rVV10": -3.49, "RPBE": -2.54, "rev-vdW-DF2": -3.18, "HSE06": -3.17}, {"member": "9.3 per nm², or 14/3 for each (1×1) cell of the unreconstructed face", "note": "Back bonds broken in the cell: 9. Added atoms that lie beneath a neighbour, other than H on N, O or a halogen: 0. Atoms other than H, N, O, S and halogens that lie over 1.2 Å from the starting places that they best match: 3 Si (up to 2.2 Å). Still whole: 5 of the 14 HBr. New bonds among the surface's own atoms: 3 Si–N. These changes count from the rearranged start. Of the back bonds of the surface as it was first made it breaks fewer (none), so some may only undo that rearrangement.", "r²SCAN+rVV10": -2.33, "RPBE": -1.63, "rev-vdW-DF2": -2.12, "HSE06": -2.06}], "agreement": {"margin": 0.03, "all methods": {"on_each_member's_sign": {"agree": 6, "disagree": 0}, "on_each_pair's_order": {"agree": 13, "disagree": 0, "too_close_to_tell": 2}}, "RPBE against r²SCAN+rVV10": {"on_each_member's_sign": {"agree": 6, "disagree": 0}, "on_each_pair's_order": {"agree": 13, "disagree": 0, "too_close_to_tell": 2}, "mean_difference": 0.802, "mean_absolute_difference_as_percent_of_the_mean_size": 23.9, "mean_absolute_difference_in_changes_between_members_as_percent_of_their_mean_size": 23.9}, "rev-vdW-DF2 against r²SCAN+rVV10": {"on_each_member's_sign": {"agree": 6, "disagree": 0}, "on_each_pair's_order": {"agree": 13, "disagree": 0, "too_close_to_tell": 2}, "mean_difference": 0.277, "mean_absolute_difference_as_percent_of_the_mean_size": 8.3, "mean_absolute_difference_in_changes_between_members_as_percent_of_their_mean_size": 9.0}, "HSE06 against r²SCAN+rVV10": {"on_each_member's_sign": {"agree": 6, "disagree": 0}, "on_each_pair's_order": {"agree": 13, "disagree": 0, "too_close_to_tell": 2}, "mean_difference": 0.257, "mean_absolute_difference_as_percent_of_the_mean_size": 7.7, "mean_absolute_difference_in_changes_between_members_as_percent_of_their_mean_size": 12.4}}}, {"quantity": "the rise of the vacuum level over the slab's inside, in eV", "methods_and_checks": [{"for": ["0.7 per nm², or 1/3 for each (1×1) cell of the unreconstructed face", "1.3 per nm², or 2/3 for each (1×1) cell of the unreconstructed face"], "about": "r²SCAN+rVV10, on the lowest structures that a search on learned potentials and DFT's relaxations found. A mean or a change counts from the starting surface. RPBE, rev-vdW-DF2 and HSE06 are single points on the r²SCAN+rVV10 structures and lattice, and of those only rev-vdW-DF2 has dispersion. The cell keeps the untreated lattice, so a modified layer can be strained. Energies have no zero-point, thermal or spin–orbit terms, and none is a barrier. These values haven't been checked against measurements. The starting surface is a rearranged form, which a search with nothing added found below the surface as it was first made."}, {"for": ["2.7 per nm², or 4/3 for each (1×1) cell of the unreconstructed face", "4.7 per nm², or 7/3 for each (1×1) cell of the unreconstructed face", "6.0 per nm², or 3 for each (1×1) cell of the unreconstructed face", "9.3 per nm², or 14/3 for each (1×1) cell of the unreconstructed face"], "about": "r²SCAN+rVV10, on the lowest structures that a search on learned potentials and DFT's relaxations found. A mean or a change counts from the starting surface. RPBE, rev-vdW-DF2 and HSE06 are single points on the r²SCAN+rVV10 structures and lattice, and of those only rev-vdW-DF2 has dispersion. The cell keeps the untreated lattice, so a modified layer can be strained. Energies have no zero-point, thermal or spin–orbit terms, and none is a barrier. These values haven't been checked against measurements. The starting surface is a rearranged form, which a search with nothing added found below the surface as it was first made. A rebuilt layer's shift of levels depends on the structure that its search ended in, which all the methods share. In 76 such layers a second search moved it by a mean 22% (0.24 eV) in r²SCAN+rVV10, and by up to 2 eV, with a change of sign. It moved 78 plain overlayers' shifts by a mean 4%, and seven of those by 0.05 to 0.5 eV."}], "members": [{"member": "0.7 per nm², or 1/3 for each (1×1) cell of the unreconstructed face", "r²SCAN+rVV10": -0.2, "RPBE": -0.2, "rev-vdW-DF2": -0.21, "HSE06": -0.2}, {"member": "1.3 per nm², or 2/3 for each (1×1) cell of the unreconstructed face", "r²SCAN+rVV10": -0.38, "RPBE": -0.37, "rev-vdW-DF2": -0.39, "HSE06": -0.38}, {"member": "2.7 per nm², or 4/3 for each (1×1) cell of the unreconstructed face", "r²SCAN+rVV10": -0.41, "RPBE": -0.4, "rev-vdW-DF2": -0.44, "HSE06": -0.41}, {"member": "4.7 per nm², or 7/3 for each (1×1) cell of the unreconstructed face", "r²SCAN+rVV10": -0.15, "RPBE": -0.15, "rev-vdW-DF2": -0.22, "HSE06": -0.15}, {"member": "6.0 per nm², or 3 for each (1×1) cell of the unreconstructed face", "r²SCAN+rVV10": -0.12, "RPBE": -0.12, "rev-vdW-DF2": -0.2, "HSE06": -0.12}, {"member": "9.3 per nm², or 14/3 for each (1×1) cell of the unreconstructed face", "r²SCAN+rVV10": 0.22, "RPBE": 0.2, "rev-vdW-DF2": 0.11, "HSE06": 0.22}], "agreement": {"margin": 0.03, "all methods": {"on_each_member's_sign": {"agree": 6, "disagree": 0}, "on_each_pair's_order": {"agree": 11, "disagree": 0, "too_close_to_tell": 4}}, "RPBE against r²SCAN+rVV10": {"on_each_member's_sign": {"agree": 6, "disagree": 0}, "on_each_pair's_order": {"agree": 13, "disagree": 0, "too_close_to_tell": 2}, "mean_difference": 0.0, "mean_absolute_difference_as_percent_of_the_mean_size": 2.7, "mean_absolute_difference_in_changes_between_members_as_percent_of_their_mean_size": 4.5}, "rev-vdW-DF2 against r²SCAN+rVV10": {"on_each_member's_sign": {"agree": 6, "disagree": 0}, "on_each_pair's_order": {"agree": 11, "disagree": 0, "too_close_to_tell": 4}, "mean_difference": -0.0517, "mean_absolute_difference_as_percent_of_the_mean_size": 20.9, "mean_absolute_difference_in_changes_between_members_as_percent_of_their_mean_size": 18.8}, "HSE06 against r²SCAN+rVV10": {"on_each_member's_sign": {"agree": 6, "disagree": 0}, "on_each_pair's_order": {"agree": 13, "disagree": 0, "too_close_to_tell": 2}, "mean_difference": 0.0, "mean_absolute_difference_as_percent_of_the_mean_size": 0.0, "mean_absolute_difference_in_changes_between_members_as_percent_of_their_mean_size": 0.0}}}, {"quantity": "the mean energy of HBr(g) → HBr(surface, split or whole), with the RPA, in eV", "methods_and_checks": ["r²SCAN+rVV10, as for the other mean energy. The RPA is exact exchange and the random-phase approximation's correlation on PBEsol's orbitals, in the DFT code, as single points without spin on the r²SCAN+rVV10 structures, and rSE adds renormalised single excitations. The slabs have one shifted k-point, or 2×2 where that needed a large correction, and 10 Å or more of vacuum, and the response a cutoff of 200 eV, with the DFT code's own corrections for the mesh and that cutoff. A 2×2 mesh moved three such energies by at most 2%, and six with large corrections by 1 to 22% (about 0.02 eV at most). 400 eV moved three on Si(100) by about 1%. These values haven't been checked against measurements."], "members": [{"member": "0.7 per nm², or 1/3 for each (1×1) cell of the unreconstructed face", "r²SCAN+rVV10": -3.68, "RPA": -3.53, "RPA+rSE": -3.49}, {"member": "1.3 per nm², or 2/3 for each (1×1) cell of the unreconstructed face", "r²SCAN+rVV10": -3.69, "RPA": -3.54, "RPA+rSE": -3.5}, {"member": "2.7 per nm², or 4/3 for each (1×1) cell of the unreconstructed face", "r²SCAN+rVV10": -3.49, "RPA": -3.33, "RPA+rSE": -3.27}, {"member": "4.7 per nm², or 7/3 for each (1×1) cell of the unreconstructed face", "r²SCAN+rVV10": -3.42, "RPA": -3.25, "RPA+rSE": -3.23}, {"member": "6.0 per nm², or 3 for each (1×1) cell of the unreconstructed face", "r²SCAN+rVV10": -3.49, "RPA": -3.31, "RPA+rSE": -3.29}, {"member": "9.3 per nm², or 14/3 for each (1×1) cell of the unreconstructed face", "r²SCAN+rVV10": -2.33, "RPA": -2.19, "RPA+rSE": -2.19}], "agreement": {"margin": 0.03, "all methods": {"on_each_member's_sign": {"agree": 6, "disagree": 0}, "on_each_pair's_order": {"agree": 13, "disagree": 0, "too_close_to_tell": 2}}, "RPA against r²SCAN+rVV10": {"on_each_member's_sign": {"agree": 6, "disagree": 0}, "on_each_pair's_order": {"agree": 13, "disagree": 0, "too_close_to_tell": 2}, "mean_difference": 0.158, "mean_absolute_difference_as_percent_of_the_mean_size": 4.7, "mean_absolute_difference_in_changes_between_members_as_percent_of_their_mean_size": 3.6}, "RPA+rSE against r²SCAN+rVV10": {"on_each_member's_sign": {"agree": 6, "disagree": 0}, "on_each_pair's_order": {"agree": 13, "disagree": 0, "too_close_to_tell": 2}, "mean_difference": 0.188, "mean_absolute_difference_as_percent_of_the_mean_size": 5.6, "mean_absolute_difference_in_changes_between_members_as_percent_of_their_mean_size": 5.7}}}, {"quantity": "the energy to take off NH₃(g), in eV", "methods_and_checks": ["r²SCAN+rVV10. Each value is one local removal from the lowest structure that a search found, with ligands from within 5 Å. What stays behind was only relaxed, so a value is an upper bound, and can jump by several eV between members with the atom that was within reach and how well its hole heals. All the methods share those structures, so their agreement doesn't make such a jump a trend in etching. None has been checked against a measurement. RPBE, rev-vdW-DF2 and HSE06 are single points on the r²SCAN+rVV10 structures and lattice, and of those only rev-vdW-DF2 has dispersion. The cell keeps the untreated lattice, so a modified layer can be strained. Energies have no zero-point, thermal or spin–orbit terms, and none is a barrier."], "members": [{"member": "2.7 per nm², or 4/3 for each (1×1) cell of the unreconstructed face", "note": "Bonds cut: 3 Si–N and 3 N–H. It had none of its 3 ligands, and took 3 from other atoms. With the rest in its lowest known form it would be 8.62 eV in r²SCAN+rVV10.", "r²SCAN+rVV10": 9.61, "RPBE": 8.36, "rev-vdW-DF2": 8.85, "HSE06": 9.56}, {"member": "4.7 per nm², or 7/3 for each (1×1) cell of the unreconstructed face", "note": "Bonds cut: 2 Si–N and 2 N–H. It had 1 of its 3 ligands, and took 2 from other atoms.", "r²SCAN+rVV10": 6.56, "RPBE": 4.93, "rev-vdW-DF2": 5.92, "HSE06": 6.21}, {"member": "6.0 per nm², or 3 for each (1×1) cell of the unreconstructed face", "note": "Bonds cut: 3 Si–N and 3 N–H. It had none of its 3 ligands, and took 3 from other atoms.", "r²SCAN+rVV10": 5.28, "RPBE": 3.63, "rev-vdW-DF2": 4.54, "HSE06": 4.99}, {"member": "9.3 per nm², or 14/3 for each (1×1) cell of the unreconstructed face", "note": "Bonds cut: 3 N–H and 3 Si–N. It had none of its 3 ligands, and took 3 from other atoms.", "r²SCAN+rVV10": 5.35, "RPBE": 3.66, "rev-vdW-DF2": 4.59, "HSE06": 5.02}], "agreement": {"margin": 0.03, "all methods": {"on_each_member's_sign": {"agree": 4, "disagree": 0}, "on_each_pair's_order": {"agree": 5, "disagree": 0, "too_close_to_tell": 1}}, "RPBE against r²SCAN+rVV10": {"on_each_member's_sign": {"agree": 4, "disagree": 0}, "on_each_pair's_order": {"agree": 5, "disagree": 0, "too_close_to_tell": 1}, "mean_difference": -1.55, "mean_absolute_difference_as_percent_of_the_mean_size": 23.2, "mean_absolute_difference_in_changes_between_members_as_percent_of_their_mean_size": 9.4}, "rev-vdW-DF2 against r²SCAN+rVV10": {"on_each_member's_sign": {"agree": 4, "disagree": 0}, "on_each_pair's_order": {"agree": 6, "disagree": 0}, "mean_difference": -0.725, "mean_absolute_difference_as_percent_of_the_mean_size": 10.8, "mean_absolute_difference_in_changes_between_members_as_percent_of_their_mean_size": 2.7}, "HSE06 against r²SCAN+rVV10": {"on_each_member's_sign": {"agree": 4, "disagree": 0}, "on_each_pair's_order": {"agree": 5, "disagree": 0, "too_close_to_tell": 1}, "mean_difference": -0.255, "mean_absolute_difference_as_percent_of_the_mean_size": 3.8, "mean_absolute_difference_in_changes_between_members_as_percent_of_their_mean_size": 6.6}}}, {"quantity": "the energy to take off SiBr₄(g), in eV", "methods_and_checks": ["r²SCAN+rVV10. Each value is one local removal from the lowest structure that a search found, with ligands from within 5 Å. What stays behind was only relaxed, so a value is an upper bound, and can jump by several eV between members with the atom that was within reach and how well its hole heals. All the methods share those structures, so their agreement doesn't make such a jump a trend in etching. None has been checked against a measurement. RPBE, rev-vdW-DF2 and HSE06 are single points on the r²SCAN+rVV10 structures and lattice, and of those only rev-vdW-DF2 has dispersion. The cell keeps the untreated lattice, so a modified layer can be strained. Energies have no zero-point, thermal or spin–orbit terms, and none is a barrier."], "members": [{"member": "4.7 per nm², or 7/3 for each (1×1) cell of the unreconstructed face", "note": "Bonds cut: 3 Si–N and 3 Si–Br. It had 1 of its 4 ligands, and took 3 from other atoms.", "r²SCAN+rVV10": 8.99, "RPBE": 5.86, "rev-vdW-DF2": 8.24, "HSE06": 7.85}, {"member": "6.0 per nm², or 3 for each (1×1) cell of the unreconstructed face", "note": "Bonds cut: 3 Si–Br and 3 Si–N. It had 1 of its 4 ligands, and took 3 from other atoms.", "r²SCAN+rVV10": 8.33, "RPBE": 5.08, "rev-vdW-DF2": 7.6, "HSE06": 7.08}, {"member": "9.3 per nm², or 14/3 for each (1×1) cell of the unreconstructed face", "note": "Bonds cut: 3 Si–N, 1 Si–Br and 4 Br–H. It had 1 of its 4 ligands, but by the net change it left 1 of those behind, and took 4 from other atoms. With the rest in its lowest known form it would be 1.78 eV in r²SCAN+rVV10.", "r²SCAN+rVV10": 4.34, "RPBE": 2.53, "rev-vdW-DF2": 3.95, "HSE06": 3.62}], "agreement": {"margin": 0.03, "all methods": {"on_each_member's_sign": {"agree": 3, "disagree": 0}, "on_each_pair's_order": {"agree": 3, "disagree": 0}}, "RPBE against r²SCAN+rVV10": {"on_each_member's_sign": {"agree": 3, "disagree": 0}, "on_each_pair's_order": {"agree": 3, "disagree": 0}, "mean_difference": -2.73, "mean_absolute_difference_as_percent_of_the_mean_size": 37.8, "mean_absolute_difference_in_changes_between_members_as_percent_of_their_mean_size": 31.0}, "rev-vdW-DF2 against r²SCAN+rVV10": {"on_each_member's_sign": {"agree": 3, "disagree": 0}, "on_each_pair's_order": {"agree": 3, "disagree": 0}, "mean_difference": -0.623, "mean_absolute_difference_as_percent_of_the_mean_size": 8.6, "mean_absolute_difference_in_changes_between_members_as_percent_of_their_mean_size": 7.7}, "HSE06 against r²SCAN+rVV10": {"on_each_member's_sign": {"agree": 3, "disagree": 0}, "on_each_pair's_order": {"agree": 3, "disagree": 0}, "mean_difference": -1.04, "mean_absolute_difference_as_percent_of_the_mean_size": 14.4, "mean_absolute_difference_in_changes_between_members_as_percent_of_their_mean_size": 11.4}}}]}